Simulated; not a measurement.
{"step": "MoP(PF3)* → MoP* + PF3*", "face": "β-Mo₂N(001)", "about": "Part of a network of reactions for the thermal atomic layer deposition of Mo2N on itself. The slab was cut from the crystal at rev-vdW-DF2's lattice (a = 4.244, c = 7.987 Å), and is 10.3 Å thick, with its lowest 67% of atoms held and Mo and N outermost. In rev-vdW-DF2 it had the lowest surface energy of 12 endings with the film's own formula, of 8 low-index faces that aren't polar, each in its smallest cell. In rev-vdW-DF2's tests of this slab with Cl, CO and an adatom, a finer k-mesh than the energies' moved an energy of adsorption by up to 0.03 eV (1.3%), a wider cell (where the site was the same) by 0.01 eV (0.4%), and more held layers by 0.01 eV (0.6%), where the percentages are of those energies' mean size. In rev-vdW-DF2 3.5% of the bulk crystal's phonon modes are imaginary, down to 125i cm⁻¹, so it may distort, though this slab didn't. By that functional's static energies this ending would take up more N wherever the film is stable, so a lone fragment here binds to a face that would probably be partly covered. Vibrations are taken on a rigid slab, so by the reduced mass the stretch of a bond to one of its N, other than H's, can be a quarter or more too low. The film is taken to be this form of the crystal, though it may grow in another, or be amorphous.", "method": "Plane-wave PAW DFT in our DFT code. rev-vdW-DF2 made the structures and vibrations, from starts that learned potentials proposed, and r²SCAN+rVV10, optB88-vdW and RPBE are single points on those structures. optB88-vdW is close kin to rev-vdW-DF2, so their agreement shows little, and RPBE has no dispersion, so it binds large fragments too weakly. A star marks what is adsorbed. Each fragment is alone in its cell on a clean face, where a film that grows is crowded and rough. Energies are electronic, with no zero-point energy unless they say so. The slab is Mo72N36, with its lowest 72 atoms held, in a cell of 1.08 nm² by 27.5 Å, with a dipole correction. Its k-mesh is 2×2 shifted for structures and 3×3 shifted for energies, which are extrapolated from a Gaussian smearing of 0.2 eV. Each energy had a search for lower electronic states. rev-vdW-DF2's also tested for a magnet, and the other methods have spin only where it found one. Wavenumbers are with the slab held still, so by the reduced mass the stretch of a bond to one of its atoms is too low, by up to about half where that atom is much the lighter. Reactants and products are each at their lowest found, and apart, from runs that aren't among those timed here. Atoms count as bonded within 1.22 times the sum of their covalent radii plus 0.1 Å, and hollows of different stacking aren't told apart.", "search": "The learned potential PET-MAD began 18 scans and 40 guesses with the bonds half made, and refined the lowest, which it also tried at 24 other places. Another learned potential climbed from 32 copies of the lowest tops. DFT tried 1 of the lowest paths, and a lower one may exist. Moves between sites and conformers are taken to be faster than the step. One calculator jumped between all these structures, which is the likely cause of any warning on its trajectory's energy.", "known_errors": ["Against 15 barriers of small molecules on Ru, Rh, Ir and NiAl, derived from measurements (three are those of functionals that match molecular beams, one of them RPBE), the mean absolute error was 0.41 eV (46% of the mean size) in rev-vdW-DF2, 0.50 (55%) in r²SCAN+rVV10, 0.35 (39%) in optB88-vdW and 0.16 (18%) in RPBE. On average rev-vdW-DF2 put the 7 from the gas 0.56 eV (77%) too low, the 5 splittings on the surface 0.29 eV (31%) too low and the 3 recombinations 0.28 eV (22%) too high. In rev-vdW-DF2, 29 differences between them of over 0.2 eV (0.87 on average) were 58% off, and 86% had the right sign. So rev-vdW-DF2 missed our pass mark (0.2 eV and 25%, with differences under 50% off and 85% right in sign). RPBE met it. Trends between faces are barely tested. No measured case had a halogen, a precursor or a large ligand, or was on Mo or a silicide.", "In all 26 whole reactions that were checked against tabulated enthalpies (of metal halides, carbonyls and RuO₄), all four methods put the way from the gaseous precursor to the film too far uphill, by a mean 1.6 to 1.9 eV a molecule (47% to 57% of the mean size). Their spread doesn't show this error, and how it's shared among the steps is unknown.", "A random 162 steps were searched again on PET-MAD alone, about three times as hard and from another seed. In rev-vdW-DF2 its top was over 0.1 eV lower (about 14% of a typical barrier) in 24, and that much higher in 11. Only 10 of the lower ones were converged saddles that lead to the products, and those were at most 0.5 eV lower.", "As a test of the program alone, VASP made r²SCAN+rVV10 single points on the same structures for 1099 steps of smaller fragments without spin. Its barriers differed from our DFT code's by a mean 0.004 eV (0.6% of their mean size), and by at most 0.03."], "top_above_the_reactants_eV": {"rev-vdW-DF2": 0.5, "r²SCAN+rVV10": 0.52, "optB88-vdW": 0.53, "RPBE": 0.6, "range": "0.10 eV, 19% of their mean size (0.03 eV without RPBE)"}, "reaction_energy_eV": {"rev-vdW-DF2": 0.35, "r²SCAN+rVV10": 0.43, "optB88-vdW": 0.38, "RPBE": 0.23, "range": "0.20 eV, 58% of their mean size (0.08 eV without RPBE)", "signs": "agree"}, "rates": {"about": "By transition-state theory, at kT/h over the highest in free energy of the top and the two sides, with no tunnelling, diffusion or count of equivalent paths. Where two fragments meet, a constant is per site, and is to be multiplied by both coverages. The adsorbate's atoms vibrate harmonically on a rigid slab, with imaginary modes and those under 50 cm⁻¹ raised to that, which understates the entropy of what is loosely bound.", "°C": [200, 300, 400], "forward": {"rev-vdW-DF2_zero_point_change_to_the_top_eV": -0.02, "rev-vdW-DF2_prefactor_over_the_top_at_300_°C_per_s": "4.2e+12", "log10_rate_constant_per_s": {"rev-vdW-DF2": [7.5, 8.4, 9.1], "r²SCAN+rVV10": [7.3, 8.2, 8.9], "optB88-vdW": [7.2, 8.2, 8.9], "RPBE": [6.5, 7.6, 8.4], "range": [1.0, 0.8, 0.7], "range_without_RPBE": [0.3, 0.2, 0.2]}}, "backward": {"rev-vdW-DF2_zero_point_change_to_the_top_eV": -0.03, "rev-vdW-DF2_prefactor_over_the_top_at_300_°C_per_s": "1.2e+12", "log10_rate_constant_per_s": {"rev-vdW-DF2": [10.8, 11.1, 11.2], "r²SCAN+rVV10": [11.4, 11.5, 11.6], "optB88-vdW": [10.8, 11.0, 11.2], "RPBE": [8.5, 9.1, 9.6], "range": [2.9, 2.4, 2.0], "range_without_RPBE": [0.6, 0.5, 0.4]}}}, "in_rev-vdW-DF2": {"apart": {"MoP(PF3)*": "Mo to 3 Mo and 1 N; F to 1 Mo (×2); P to 4 Mo", "MoP*": "Mo to 3 Mo and 1 N; P to 4 Mo", "PF3*": "F to 1 Mo; P to 2 Mo"}, "along_the_path": {"before": {"eV_against_the_top_on_the_structures_mesh": -0.06, "parting_Mo1–P3_Å": 3.29, "bonded": "Mo to 4 Mo and 1 N; P to 2 Mo; F to 1 Mo (×2); P to 4 Mo"}, "top": {"eV_against_the_top_on_the_structures_mesh": 0.0, "parting_Mo1–P3_Å": 3.31, "bonded": "Mo to 4 Mo and 1 N; P to 3 Mo; F to 1 Mo (×2); P to 4 Mo"}, "after": {"eV_against_the_top_on_the_structures_mesh": -1.83, "parting_Mo1–P3_Å": 3.6, "bonded": "Mo to 4 Mo and 1 N; P to 4 Mo (×2); F to 1 Mo (×2)"}}, "at_the_top": {"bonds_to_the_slab_Å": {"Mo1–N(s)": [2.0], "Mo1–Mo(s)": [2.35, 2.76, 2.95, 3.42], "P3–Mo(s)": [2.29, 2.9, 2.96], "F4–Mo(s)": [2.28], "F5–Mo(s)": [2.35], "P6–Mo(s)": [2.54, 2.54, 2.6, 2.65]}, "own_bonds_Å": {"F2–P3": 1.61, "P3–F4": 1.76, "P3–F5": 1.74, "Mo1–P6": 2.42}, "bader_charge_e": -1.06, "bader_charges_e": {"Mo1": 0.54, "F2": -0.8, "P3": 1.47, "F4": -0.77, "F5": -0.76, "P6": -0.73}, "work_function_eV": {"clean": 4.15, "with_it": 4.5}, "d_band_centre_of_the_bonded_atoms_when_clean_eV": -0.3, "largest_move_of_a_slab_atom_Å": 0.33, "wavenumbers_cm-1": "36i 89 91 111 125 160 178 206 225 240 246 290 318 323 417 452 505 741", "structure_Å": "Mo1 0.00 0.00 1.53; F2 2.89 -0.13 3.19; P3 3.31 0.01 1.64; F4 4.40 -1.35 1.88; F5 4.72 0.96 1.99; P6 -2.39 -0.35 1.32; Mo(s) -0.93 1.22 -0.25; Mo(s) 2.17 -1.85 -0.36; N(s) 0.68 -0.48 -0.29; Mo(s) 2.23 1.03 -0.10; Mo(s) -0.97 -1.91 -0.21; Mo(s) 5.10 1.16 -0.31; Mo(s) 5.05 -1.86 -0.25; Mo(s) -3.83 -1.76 -0.24; Mo(s) -3.78 1.08 -0.25"}}, "notes": ["Past the top further bonds part, to give MoP* + PF* + 2 F*, so the path doesn't end at the equation's products, and any backward rate follows only from detailed balance."], "run_times": ["a search for a fragment's poses with the learned potential PET-MAD (114 atoms): 1,358 s on 16 vCPUs (Intel Xeon).", "a search for a step's saddles with the learned potential PET-MAD (114 atoms): 2,684 s on 16 vCPUs (Intel Xeon).", "rev-vdW-DF2 search for a saddle and its ends in our DFT code, with the learned potential PET-MAD choosing the steps, 2 runs (114 atoms): 767 to 1,007 s each on 16 vCPUs (Intel Xeon).", "rev-vdW-DF2 relaxation of a slab in our DFT code (108 atoms): 56 s on 16 vCPUs (AMD EPYC).", "rev-vdW-DF2 single point on a slab in our DFT code, with a search for lower electronic states, 3 runs (108 to 114 atoms): 31 to 1,487 s each on 16 vCPUs (AMD EPYC, Intel Xeon).", "r²SCAN+rVV10 single point on a slab in our DFT code, with a search for lower electronic states, 2 runs (108 to 114 atoms): 227 to 485 s each on 16 vCPUs (AMD EPYC, Intel Xeon).", "optB88-vdW single point on a slab in our DFT code, with a search for lower electronic states, 2 runs (108 to 114 atoms): 95 to 119 s each on 16 vCPUs (Intel Xeon).", "RPBE single point on a slab in our DFT code, with a search for lower electronic states, 2 runs (108 to 114 atoms): 86 to 122 s each on 16 vCPUs (AMD EPYC, Intel Xeon).", "searches for saddles and their ends with a learned potential, and not DFT (114 atoms): 18 s on one shared H100.", "rev-vdW-DF2 force constants of an adsorbate by finite differences in our DFT code (114 atoms): 896 s on 16 vCPUs (AMD EPYC)."]}